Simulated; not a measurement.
{"property": "adsorption energy", "adsorbate": "O2", "adsorbate_name": "oxygen", "adsorbate_formula": "O2", "surface": "bare Cu(100)", "series": ["Adsorption of light diatomic gases on bare Cu(100), changing the molecule", "Adsorption of oxidants on bare Cu(100), changing the oxidant", "Adsorption of O2 on bare Cu, changing the face"], "definition": "The energy of the slab with one adsorbate, less those of the relaxed clean slab and the free adsorbate, so that a negative one means binding. It has no zero-point, thermal or spin–orbit term.", "method": "Plane-wave PAW DFT, with a dipole correction and Gaussian smearing of 0.2 eV, extrapolated to none. r²SCAN+rVV10 relaxed the slabs at a cutoff of 570 eV with a shifted 2×2 mesh, and their energies are single points with a shifted 4×4 mesh. rev-vdW-DF2, vdW-DF2 and RPBE each relaxed the lowest structure and its references again, with no search of its own (so a looser form may be lower in it) and with the slab scaled to its own lattice, at 510 eV (570 for vdW-DF2). The free adsorbate is in a box, at Γ with 0.01 eV of smearing. The DFT code's cutoffs are the middle of a smooth edge, and its single points have its search for lower electronic states. The slab's runs have no spin, and that with the adsorbate was tested for a magnetic state.", "slab": "The slab was cut from the bulk crystal, with 4 atomic layers. The lowest 2 are held at the bulk's places. Its cell has 64 Cu, and one adsorbate on one side, which is 0.99 per nm².", "search": "The learned potential PET-MAD with D3 and another learned potential proposed poses from 208 starts and 24 further moves. DFT took a few steps in 8 trials, and went on to relax 2. The search was for the whole molecule, and didn't look for its reactions, whose products may lie much lower. Starts were put in contact, so a barrier may lie between the gas and a structure here.", "known_errors": "Against 21 measured energies of atoms, CH₃, CO and NO on late transition metals, most at a higher coverage than ours, r²SCAN+rVV10 failed our check. It missed them by 0.55 eV on average (23% of their mean), always binding too strongly, and changes between like cases by 0.14 eV (38%). The other methods' errors in the energies were 20% in rev-vdW-DF2, 8% in vdW-DF2 and 8% in RPBE. For CO and NO alone r²SCAN+rVV10's error was 51%, and it put CO on another site on 4 of 5 metals where it is measured on top. Against the RPA on its own structures, on Cu, Ru, Mo and TiN, r²SCAN+rVV10 bound molecules more strongly by 0.42 eV on average (44%, in 38 cases), and atoms and radicals by 0.45 eV (12%, in 17). rev-vdW-DF2 did so by 21% and 13%. In 70 random cases, two searches that were at least as thorough as this one differed by over 0.05 eV in five (by up to 1.2 eV, or about 50%), and in a sixth only one of them found a minimum with the molecule whole. So a lower structure is missed in a few per cent or more. In 25 cases, 1.3 to 2 times the area moved the energy by 0.02 eV on average (1%), and 0.19 at most. On ten metallic faces two more held layers moved CO's and O's energies by 0.06 eV on average (2%), and by 0.13 at most.", "adsorption_energy_eV": {"r²SCAN+rVV10": -2.05, "rev-vdW-DF2": -1.88, "vdW-DF2": null, "RPBE": -1.16}, "why_null": {"vdW-DF2": "It didn't keep this form in that functional. 2 of its O are each bonded to 2 Cu of the surface. Its O–O bond is 1.59 Å long, as in a strained peroxide, which is just too long for it to count as whole here."}, "agreement": "The 3 functionals agree on the sign. They span 0.89 eV, or 43% of r²SCAN+rVV10's value.", "log10_of_the_desorption_rate_per_s": {"about": "Only an estimate, which takes the binding energy for the barrier. Its prefactor of 1e15 per second is assumed, and could be off by two or three powers of ten. Each 0.1 eV of error in the energy is about another, and r²SCAN+rVV10 mostly binds too strongly, so the true rate is probably higher, and may lie outside the range. A reaction may come first.", "150 °C": {"r²SCAN+rVV10": -9, "range_over_the_functionals": [-9, 1]}, "300 °C": {"r²SCAN+rVV10": -3, "range_over_the_functionals": [-3, 5]}}, "in_r²SCAN+rVV10": {"geometry": {"about": "A bond here is a distance within 0.4 Å of the sum of two covalent radii, or 0.3 Å with H.", "binding": "2 of its O are each bonded to 2 Cu of the surface.", "bonds_to_the_surface": {"adsorbate O to surface Cu": {"ang": [1.93, 1.93, 1.94, 1.94], "bond_index_ICOBI": [0.23, 0.23, 0.23, 0.23]}}, "height_of_its_lowest_O_over_the_outermost_Cu_ang": 1.36, "its_most_changed_bonds_free_and_adsorbed_ang": {"O–O": [[1.205, 1.497]]}, "largest_move_in_the_slab_but_for_H_ang": {"Cu": 0.12}, "shortest_distance_to_its_periodic_images_ang": 8.57}, "parts_of_the_energy_eV": {"straining_the_slab": 0.16, "straining_the_adsorbate": 1.8, "joining_the_two_in_those_shapes": -4.01}, "rVV10's_term_within_the_whole_eV": -0.18, "bader_charges_e": {"net_on_the_adsorbate's_atoms": -1.16, "at_its_closest_bonds_before_and_after": {"adsorbate O": [0.0, -0.58], "surface Cu": [-0.02, 0.24]}}, "dipole_of_the_free_adsorbate_debye": 0.0, "work_function_clean_and_covered_eV": [4.66, 5.04], "d_band_centre_of_the_clean_site_from_the_fermi_level_eV": {"Cu": -2.5}, "moments_muB": {"free_adsorbate": 2.0, "clean_slab": 0.0, "slab_with_the_adsorbate": 0.0, "of_which_on_the_adsorbate_by_hirshfeld": 0.0}, "vibrations": {"about": "Harmonic and unscaled. The slab is fixed but for atoms bonded to the adsorbate (unless 6.5 or more times as heavy as their partner), so some modes are partly the slab's. The zero-point change is with all of it fixed. The adsorbed list has only modes with over 12% of their kinetic energy on the adsorbate. Modes against the surface are rough, and those under 100 cm⁻¹ aren't listed.", "free_per_cm": [1627], "adsorbed_per_cm": [678, 447, 425, 422, 370, 244, 153, 138, 133], "change_of_zero_point_energy_on_adsorption_eV": 0.05}, "structure": {"about": "In Å, from the slab's nearest atom, with z along the outward normal.", "cell_ang": [[10.07, 0.0, 0.0], [0.0, 10.07, 0.0], [0.0, 0.0, 22.0]], "adsorbate": ["O -1.32 2.05 1.30", "O -1.33 0.55 1.29"], "nearest_atoms_of_the_slab": ["Cu 0.00 0.00 0.00", "Cu -2.65 0.00 0.00", "Cu 0.00 2.61 0.00", "Cu -2.65 2.61 0.00", "Cu -1.33 1.31 -1.83", "Cu -1.33 -1.19 -1.81", "Cu -1.33 3.81 -1.81", "Cu -2.59 -2.50 -0.10", "Cu -0.06 -2.50 -0.10", "Cu -0.06 5.11 -0.10", "Cu -2.59 5.11 -0.10"]}}, "as_the_other_functionals_relaxed_it": {"rev-vdW-DF2": {"lattice_longer_by_percent": 1.3, "bond_from_its_O_to_Cu_ang": 1.95}, "RPBE": {"lattice_longer_by_percent": 3.2, "bond_from_its_O_to_Cu_ang": 1.99}}, "orbital_levels_from_the_vacuum_eV": {"about": "An empty level within 1.2 eV of the vacuum is left out.", "r²SCAN+rVV10": {"free_adsorbate": {"highest_filled": -7.38, "lowest_empty": -3.94}}}, "runs_below": "They are those on the slab with its adsorbate, and any that ran out of memory. The references' had like inputs, and are left out with their warnings. The first steps were stopped after six on purpose, which the DFT code can call a failure.", "run_times": ["relaxations with a learned potential, and not DFT (66 atoms): 13 s on one shared H100.", "search for poses with the learned potential PET-MAD-S 1.6.0 and D3 (66 atoms): 235 s on 16 vCPUs (AMD EPYC).", "r²SCAN+rVV10 first steps from several poses in the DFT code, 2 runs (66 atoms): 949 to 1,042 s each on 8 vCPUs (AMD EPYC).", "r²SCAN+rVV10 relaxation (66 atoms): 263 s on 8 vCPUs (AMD EPYC).", "r²SCAN+rVV10 forces at displaced structures, for vibrations, in the DFT code (66 atoms): 1,817 s on 8 vCPUs (AMD EPYC).", "r²SCAN+rVV10 single point (66 atoms): 830 s on 16 vCPUs (AMD EPYC).", "rev-vdW-DF2 relaxation (66 atoms): 63 s on 8 vCPUs (AMD EPYC).", "rev-vdW-DF2 single point (66 atoms): 40 s on 16 vCPUs (AMD EPYC).", "vdW-DF2 relaxation (66 atoms): 289 s on 8 vCPUs (Intel Xeon).", "vdW-DF2 single point (66 atoms): 219 s on 16 vCPUs (Intel Xeon).", "RPBE relaxation (66 atoms): 53 s on 8 vCPUs (AMD EPYC).", "RPBE single point (66 atoms): 39 s on 16 vCPUs (AMD EPYC)."]}